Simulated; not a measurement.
{"film": "amorphous Ga–Zn oxide (Ga:Zn = 1:1)", "defect": "one H in an oxygen vacancy", "method": "Plane-wave PAW DFT in VASP 6.6.1, with the potentials In_d, Ga_d_GW, Zn, O and H, at 450 eV, in a periodic amorphous cell of about 72 metal atoms, made self-consistent at the one k-point (¼, ¼, ¼). Each run begins with a rough one in PBEsol, which in a charged cell gives a BRMIX warning, as it starts from neutral atoms. Every run is a single point at a structure that r²SCAN relaxed in our DFT code, in a cell that a learned potential had quenched. A defect's structure is a minimum from a search about one site. It needn't be the lowest there, nor its charge the stable one. The cell has one defect for about 100 O, and a uniform background cancels any charge. Its O are matched to the perfect film's by the least movement, which also names any vacant site, and a distance from the defect is from the nearest of that site and its H. r²SCAN and LAK are meta-GGAs, and HSE06 is a screened hybrid. A quadrupole coupling, as NMR sees it, is C_Q = eQV_zz/h, where V_zz is the largest principal value in size of the electric field gradient at the nucleus, with the atoms at rest and no spin. η is that tensor's asymmetry, from 0 to 1, and near 1 the sign of C_Q means little. Q is 2.85783 for ²H, −25.58 for ¹⁷O, 772 for ¹¹⁵In, 107 for ⁷¹Ga and 122 for ⁶⁷Zn, in mb (Pyykkö, Mol. Phys. 116, 1328, 2018), the last good to 8%. The cores are frozen, so their polarisation is left out. The atoms described are any H, any hydroxyl's O, the nearest metal to any H on metal and, where electrons are trapped, the nearby metal or pair of metals whose spheres gain most s electrons in r²SCAN. Beside an H, those must also match the metals that hold the electrons in our DFT code. If that leaves no O or no metal, the most changed one is added, which is that within 4 Å whose 1s level the defect moves most, up or down. In, Ga and Zn count as bonded to O within 2.65, 2.35 and 2.5 Å, and to H within 2.45, 2.2 and 2.25, and H to O within 1.3.", "film's_making": "The film is modelled by 8 cubic, periodic and stoichiometric cells of 162 atoms, with no surface and no hydrogen of their own. A learned potential cooled each from a melt, at 10 K/ps from 1,900 to 700 K, at no pressure. r²SCAN relaxed the cells to zero pressure, though a cube keeps a shear stress of about 1 GPa, and aged them: it put a vacancy (neutral, and +2) or a proton at each O, or a hydride beside each metal atom, relaxed, undid that and relaxed again, and kept any form that was over 0.04 eV lower with no O–O or metal–metal bond. A wider search can still find lower ones. A sputtered or ALD film isn't made so, and its structure may differ.", "known_errors": "Against PySCF's r²SCAN with all electrons in 11 small molecules, the gradients at In, Ga and Zn were on average 10 to 12% too small with the usual potentials, and 2 to 4% with semicore ones, which free the next s and p shells. With either they were about 4% too small at O, and 3% too large at H. In four cells of amorphous InGaZnO₄, semicore potentials raised In's by 10%, Ga's by 9% and Zn's by 4%. No value here is corrected for that. In five defects' cells with the usual potentials, a cutoff of 600 eV or four k-points moved an element's in r²SCAN by under 1% on average. No larger cell was tried, and no second code has repeated a film.", "lab_check": "Against seven measured couplings of Zn, Ga and O in crystalline oxides and hydroxides, r²SCAN's median miss was 20%, which misses our bar of 15%, LAK's 20% and HSE06's 18%. r²SCAN's were 20 to 26% too small at three Ga, 43% at the one Zn, and up to 17% too large at three O. With semicore potentials, which we tried afterwards, its median miss was 18%. We found none at In or H, or in a film.", "series": "Quadrupole couplings: single H atoms in oxygen vacancies in amorphous Ga–Zn oxide (Ga:Zn = 1:1)", "cell": {"name": "cell 5, site 148", "atoms_with_no_defect": "Ga36 Zn36 O90", "side_Å": 12.7, "film's_density_g/cm³": 5.17}, "charge": "+1", "hydrogen_is": "H on metal", "metals_about_the_vacant_site_in_the_perfect_film": "Ga2Zn", "atoms_within_4_Å_of_the_defect_or_described_below,_by_their_numbers_in_this_cell,_xyz_in_Å": "the vacant site: 0.29 -0.15 -0.02; H 161: 0.00 0.00 0.00; Ga 4: -0.91 0.57 1.11; Ga 31: 1.91 -1.96 1.12; O 160: -1.67 -0.34 -2.18; O 151: 0.22 1.75 2.14; O 134: 1.28 -2.74 -0.37; O 153: -1.75 -0.58 2.25; O 139: -2.46 1.54 0.43; Zn 53: 1.31 2.61 0.44; O 78: 2.77 1.44 -0.52; O 99: 1.47 -1.06 2.66; O 108: -0.24 3.18 -0.46; Ga 1: -2.83 0.92 -1.46; O 83: 3.44 -1.15 0.54; Zn 48: -0.30 0.53 -3.39; O 92: -1.86 -2.94 0.17; Ga 11: -0.35 -3.62 -0.57; Ga 12: -1.97 -2.37 1.88; Zn 37: 1.38 0.69 3.46; Ga 16: 3.87 -0.35 -1.21; O 133: 0.67 2.22 -3.05; Zn 67: 2.46 1.95 -2.39; O 105: 1.05 -0.80 -3.85", "nuclei": [{"nucleus": "²H of atom 161", "is": "an H on metal", "neighbours_(and_how_many_O_each_metal_has)": "Ga at 1.54 Å (3 O); nearest O at 2.76 and 2.77 Å", "C_Q_MHz": {"r²SCAN": 0.078, "LAK": 0.081, "HSE06": 0.078}, "η": {"r²SCAN": 0.04, "LAK": 0.04, "HSE06": 0.04}}, {"nucleus": "¹⁷O of atom 151", "is": "the most changed O within 4 Å", "neighbours_(and_how_many_O_each_metal_has)": "Ga at 1.90 Å (4 O), Ga at 1.93 Å (3 O), Zn at 2.06 Å (4 O), Zn at 2.20 Å (4 O)", "from_the_defect_Å": 2.77, "in_the_perfect_film": "Ga at 1.84 Å (4 O), Ga at 1.85 Å (4 O), Zn at 2.00 Å (4 O)", "moved_from_there_Å": 0.13, "in_the_perfect_film_in_r²SCAN": {"C_Q_MHz": 4.32, "η": 0.41}, "C_Q_MHz": {"r²SCAN": -1.76, "LAK": -1.64, "HSE06": -1.9}, "η": {"r²SCAN": 0.83, "LAK": 0.9, "HSE06": 0.76}}, {"nucleus": "⁷¹Ga of atom 4", "is": "the nearest metal to an H on metal", "neighbours": "O at 1.82, 1.93 and 1.94 Å; H at 1.54 Å; nearest metal Zn at 3.09 Å", "from_the_defect_Å": 1.54, "in_the_perfect_film": "O at 1.83, 1.83, 1.84 and 1.92 Å; nearest metal Ga at 3.10 Å", "moved_from_there_Å": 0.08, "in_the_perfect_film_in_r²SCAN": {"C_Q_MHz": 12.9, "η": 0.52}, "C_Q_MHz": {"r²SCAN": -30.6, "LAK": -30.5, "HSE06": -31.4}, "η": {"r²SCAN": 0.3, "LAK": 0.3, "HSE06": 0.3}}], "other_atoms_within_4_Å": {"columns": "the atom (and its neighbours), its distance from the defect in Å, C_Q in MHz in the perfect film in r²SCAN, the same here in r²SCAN, LAK and HSE06, and η here in r²SCAN", "rows": ["Ga 31 (4 O) 2.68 17.5 33.2 33.2 34.4 0.68", "O 160 (Ga2Zn) 2.76 5.46 4.83 4.63 4.89 0.52", "O 134 (Ga2Zn) 2.79 5.41 5.11 4.78 5.25 0.45", "O 153 (Ga2Zn) 2.90 5.71 5.55 5.19 5.75 0.57", "O 139 (Ga3Zn) 2.93 3.70 3.27 3.16 3.37 0.78", "Zn 53 (4 O, was 3 O) 2.95 40.6 -27.9 -28.3 -29.1 0.16", "O 78 (Ga2Zn2, was Ga2Zn) 2.99 4.33 2.50 2.32 2.63 0.54", "O 99 (Ga2Zn) 3.07 4.90 5.45 5.09 5.64 0.42", "O 108 (GaZn2) 3.23 4.73 4.97 4.55 5.19 0.62", "Ga 1 (4 O) 3.32 -25.6 26.7 26.8 27.8 0.67", "O 83 (Ga3) 3.35 5.32 5.82 5.53 5.98 0.24", "Zn 48 (4 O) 3.45 14.7 16.5 16.8 16.9 0.16", "O 92 (Ga2Zn) 3.48 5.44 5.32 4.90 5.52 0.68", "Ga 11 (4 O) 3.57 12.7 13.3 13.3 13.9 0.60", "Ga 12 (4 O) 3.61 15.2 19.7 19.9 20.3 0.55", "Zn 37 (4 O) 3.74 -16.7 -18.7 -19.0 -19.4 0.94", "Ga 16 (5 O) 3.78 -15.0 -20.0 -20.1 -20.7 0.47", "O 133 (GaZn3, was GaZn2) 3.83 4.91 3.26 2.98 3.39 0.24", "Zn 67 (4 O) 3.84 26.1 19.4 19.7 19.6 0.65", "O 105 (GaZn2) 3.96 5.34 5.38 4.92 5.57 0.45"]}, "run_times": ["r²SCAN ground state, with core levels and field gradients, in VASP, 2 runs (162 atoms): 480 to 818 s each on 16 vCPUs (AMD EPYC).", "LAK ground state, with core levels and field gradients, in VASP (162 atoms): 633 s on 16 vCPUs (AMD EPYC).", "HSE06 ground state, with core levels and field gradients, in VASP (162 atoms): 3,994 s on 16 vCPUs (AMD EPYC)."]}